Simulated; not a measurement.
{"formula": "Ca9Y3Co4O24", "space_group": "P1", "property": "band gap and magnetic moments under pressure", "method": {"name": "r²SCAN+U (U = 2.3 eV on Co), from cells of slightly less and more volume with the shape and atoms relaxed, at 0 K", "program": "dft", "known_error": "In our tests of r²SCAN on nine mostly stiff crystals without moments, the gap's dE/d ln V was on average 1.0 eV from the measured one and its dE/dP 7 meV per GPa, though a soft crystal's error per GPa can be many times that, and those tests say nothing of a magnet's slopes."}, "notes": ["The remaining notes are on the crystal's structure and ground state.", "In our tests on oxides, the gap in r²SCAN with a U missed measured ones by 0.5 eV on average, and was about as often too wide as too narrow.", "r²SCAN+U can choose the wrong magnetic order, or give one to a crystal that really has none."], "caution": "The crystal's structure or ground state is in some doubt; see the notes after the results.", "structure": {"cell": {"a": 6.322, "b": 6.316, "c": 12.481, "alpha": 88.05, "beta": 88.8, "gamma": 89.59}, "sites": [["Ca", "1a", 0, 0, 0], ["Ca", "1a", 0.0113, 0.0033, 0.4989], ["Ca", "1a", 0.3649, 0.3004, 0.6755], ["Ca", "1a", 0.3577, 0.2917, 0.1761], ["Ca", "1a", 0.5108, 0.1451, 0.4271], ["Ca", "1a", 0.7182, 0.6545, 0.3271], ["Ca", "1a", 0.7142, 0.6502, 0.8242], ["Ca", "1a", 0.8605, 0.5143, 0.5714], ["Ca", "1a", 0.8582, 0.5026, 0.0734], ["Y", "1a", 0.2084, 0.8, 0.2492], ["Y", "1a", 0.2172, 0.7992, 0.7519], ["Y", "1a", 0.4995, 0.1518, 0.926], ["Co", "1a", 0.1024, 0.3959, 0.8736], ["Co", "1a", 0.1072, 0.3984, 0.3724], ["Co", "1a", 0.6088, 0.9035, 0.1275], ["Co", "1a", 0.6178, 0.9071, 0.6277], ["O", "1a", 0.045, 0.6834, 0.4049], ["O", "1a", 0.0404, 0.6808, 0.9071], ["O", "1a", 0.0509, 0.4653, 0.2352], ["O", "1a", 0.0506, 0.4637, 0.7351], ["O", "1a", 0.1831, 0.1135, 0.3349], ["O", "1a", 0.177, 0.1095, 0.8409], ["O", "1a", 0.1971, 0.3469, 0.5039], ["O", "1a", 0.177, 0.3338, 0.0092], ["O", "1a", 0.3259, 0.9714, 0.0886], ["O", "1a", 0.3319, 0.9743, 0.595], ["O", "1a", 0.3944, 0.489, 0.3389], ["O", "1a", 0.3897, 0.4662, 0.8424], ["O", "1a", 0.5202, 0.6172, 0.1629], ["O", "1a", 0.5361, 0.6363, 0.6589], ["O", "1a", 0.5419, 0.963, 0.2623], ["O", "1a", 0.5427, 0.9658, 0.7764], ["O", "1a", 0.6623, 0.8252, 0.9935], ["O", "1a", 0.6818, 0.8365, 0.487], ["O", "1a", 0.6757, 0.1788, 0.0892], ["O", "1a", 0.6857, 0.1766, 0.5994], ["O", "1a", 0.8203, 0.3244, 0.9059], ["O", "1a", 0.8361, 0.3265, 0.4097], ["O", "1a", 0.9005, 0.8324, 0.664], ["O", "1a", 0.8932, 0.8295, 0.1642]], "relaxed_in": "r²SCAN+U (U = 2.3 eV on Co)", "starting_structure": "a calculated one from the Materials Project"}, "values": {"gap_slope_with_pressure_meV_per_GPa": -20.7, "gap_slope_with_log_volume_eV": 2.31, "least_direct_gap_slope_with_log_volume_eV": null, "log_moment_slope_with_log_volume": 0.94, "hydrostatic_bulk_modulus_GPa": 112}, "ground_state": {"method": "r²SCAN+U", "program": "dft", "energy_above_hull_meV_per_atom": 136, "band_gap_eV": 0.41, "magnetic_order": "ferromagnetic", "kind_of_order_is_decided_in_this_method": false}, "notes_on_the_results": {"notes": ["With 2% less and more volume (steps of 0.02 in ln V), and the shape and atoms relaxed, in the same magnetic order, the pressure changes by +2.33 and −2.14 GPa, which is a bulk modulus of 112 GPa. Each 1% of volume changes a by 0.33%, b by 0.32% and c by 0.36%, and the angles too.", "The r²SCAN+U gap changes by −48 meV when squeezed and by +44 meV when stretched, so dE/d ln V is 2.31 eV and dE/dP is −20.7 meV per GPa.", "The least direct gap is given no slope, since the cell folds the bands of a smaller one.", "The integral of the spin density's size, which is 0.28 μB per atom, changes by −1.90% when squeezed and by +1.85% when stretched, so d ln m/d ln V is 0.94. The net moment doesn't change.", "The remaining notes are on the crystal's structure and ground state.", "The magnetic order is undecided, since the lowest states are too close to rank with confidence.", "The gap depends on the order: in r²SCAN+U and on the same k-points, another state, with opposed spins and no net moment, has a gap that is 0.07 eV wider."]}, "run_times": {"this_property": ["r²SCAN+U relaxation in a fixed cell, 11 runs (40 atoms, 90 k-points, spin-polarised): from 13 min (4 steps) to 20 min (6 steps) on 16 vCPUs (Intel Xeon), summing to 3.0 h.", "r²SCAN+U single point with band energies, 3 runs (40 atoms, 90 k-points, bands at 64 k-points, spin-polarised): 3.4 to 7.1 min each on 16 vCPUs (Intel Xeon), summing to 15 min.", "Together these used 52 vCPU-hours."]}}